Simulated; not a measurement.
{"formula": "Ca4NiO6", "space_group": "R-3c", "property": "point defect", "of": {"defect": "interstitial O"}, "method": {"name": "HSE06 supercell at one k-point, with the atoms held where r²SCAN left them after a search in PBEsol, and corrected for its size", "program": "VASP 6.6.1, with our DFT code for the band gap and the permittivities, and pydefect 0.10.1 for the correction"}, "notes": ["Charges from +2 to −2 were calculated, in a supercell of 88 atoms whose images lie 11.1 Å apart. There, at one mean-value k-point, away from Γ, VASP relaxed 16 defect structures with PBEsol, and then, with r²SCAN, the best at each charge that the defect held. A relaxation stops, often at its first step in the second functional, once it is predicted to gain under 4 meV more in the first or 8 meV in the second, and that gain is counted. One that runs out of steps may have up to 50 meV left. The size correction (after Kumagai and Oba) uses a static permittivity of 15.2 to 16.2 by axis.", "Each charge's spin was chosen at a k-point that splits degenerate levels, and in PBEsol unless another came close there, so a higher one may be the true one. Only its likeliest places were calculated, so a lower one may have been missed. Only the nearest neighbours are listed, so longer bonds may be left out. The host's Ni may turn high-spin beside a defect, which wasn't sought, so lower states may have been missed.", "The remaining notes are on the crystal's structure and ground state.", "The gap in r²SCAN is typically 20 to 30% too narrow, by our tests."], "caution": "Some of these results are doubtful; see the notes after them.", "values": {"host_band_gap_eV": 3.04, "stable_charges": null, "transition_levels": [{"charges": "+2/+1", "above_valence_band_eV": 0.28, "below_conduction_band_eV": 2.76}, {"charges": "+1/0", "above_valence_band_eV": 0.39, "below_conduction_band_eV": 2.65}, {"charges": "0/-1", "above_valence_band_eV": null, "below_conduction_band_eV": null}]}, "structure": {"cell": {"a": 9.093, "c": 11.075}, "sites": [["Ca", "6a", 0, 0, 0.25], ["Ca", "18e", 0.3714, 0, 0.25], ["Ni", "6b", 0, 0, 0], ["O", "36f", 0.0296, 0.1846, 0.4006]], "relaxed_in": "r²SCAN", "starting_structure": "a guess, made by putting other elements into another crystal's structure, and relaxing or resizing it with learned potentials"}, "ground_state": {"method": "r²SCAN", "program": "our DFT code", "energy_above_hull_meV_per_atom": 0, "magnetic_order": "none"}, "notes_on_the_results": {"notes": ["VASP then ran HSE06 on four of the defect's structures and on the perfect cell, with the atoms held. Those are the states that were stable in r²SCAN or might become so, and the hybrid hasn't tested any other charge. The valence-band top is the perfect cell's highest level, moved by r²SCAN's step from its k-point to the true top, and the gap of 3.0 eV is HSE06's by our DFT code.", "The study in r²SCAN has these doubts. At a charge of −1, but for the move of the conduction-band bottom to HSE06's, electrons are bound hardly more deeply than in the perfect crystal, if at all, and may lie on the host. So that charge isn't counted. Whether a charge more negative than 0 is stable isn't known, since that turns on an energy that this method can't give. The hybrid ran only on its structures, so a level beside a charge of −1 isn't settled here either.", "As the Fermi level rises through the gap, the defect's charge seems to go from +2 to +1, then 0, then −1. (+2/+1) lies 0.28 eV above the valence-band top and 2.76 eV below the conduction-band bottom. (+1/0) lies 0.39 eV above the valence-band top and 2.65 eV below the conduction-band bottom. (0/−1) isn't settled, and came out 1.94 eV above the valence-band top and 1.10 eV below the conduction-band bottom.", "Counting from the valence-band top, the study from r²SCAN's energies, in the same gap, has (+2/+1) at 0.01 eV; (+1/0) at 0.58 eV; (0/−1) at 2.49 eV. Not all of that study's levels are settled.", "At a charge of −1, with one unpaired electron and 76% of the atoms' spin on one Ni, it has 1 O at 1.46 Å. At a charge of 0, it has 1 O at 1.47 Å. At a charge of +1, with one unpaired electron and 75% of the atoms' spin on two O, it has 1 O at 1.38 Å. At a charge of +2, it has 2 O at 1.42 to 1.53 Å.", "At a charge of +2, HSE06 leaves a force of 1.5 eV/Å, net of any in the perfect cell, on an atom, so that state might gain up to some tenths of an eV by relaxing.", "That near the valence-band top, and at so high a charge, (+2/+1) may not lie in the gap at all, given the error of the correction for the cell's size.", "The charge +1 is stable by only 0.05 eV, which is within this method's error, so it may not be stable at all. In the study in r²SCAN, the last hole at a charge of +2 is bound hardly more deeply, if at all, than one that traps itself in the perfect crystal, which gains perhaps 0.27 eV with its self-interaction avoided. So it may belong or pass to the host, and that charge may not be stable. In such a compound of Ni, HSE06's gap may be too wide as well as too narrow, and the levels' depths err with it."], "on_the_method": {"known_error": "This sort of defect wasn't checked systematically, but donors' levels deeper than 0.1 eV were 0.3 eV from measured ones on average, and anion vacancies' 0.5 eV."}}, "run_times": {"this_property": ["Our DFT code, r²SCAN single point (22 atoms, 32 k-points): 10 s on 4 vCPUs (Intel Xeon).", "Our DFT code, HSE06 single point (22 atoms, 32 k-points): 48 s on 16 vCPUs (Intel Xeon).", "Our DFT code, r²SCAN single point with band energies (22 atoms, 108 k-points, bands at 4 k-points): 24 s on 4 vCPUs (Intel Xeon).", "Our DFT code, r²SCAN DFPT Γ-point phonons, permittivity and Born charges with their ground state (22 atoms, 54 k-points, further k-points of its own for the field's response): 97 s on 16 vCPUs (Intel Xeon).", "pydefect, finite-size charge corrections, 18 runs: 2 to 3 s each on 4 vCPUs (AMD EPYC), summing to 42 s.", "Its runs, timed or not, include those on the perfect crystal, and the semilocal search for the defect's structures."]}}